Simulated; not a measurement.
{"material": "amorphous SiO₂/largely crystalline HfO₂ with an oxide layer of 75% Be and 25% In", "family": "dipole layers between amorphous silica and largely crystalline hafnia", "design": {"dopant": "In", "codopant": "Be", "share": 75}, "added_cations_1e14_per_cm2": {"Be": 5.44, "In": 1.81}, "method": "Learned potentials made this structure. NEP89 quenched the two films, and PET-MAD relaxed them, and then, with every mass set to 25 u, melted the middle of the stack at 5000 K, held it at 3200 K for 4.5 ps, cooled it to 1400 K in 9 ps and then to 100 K, and relaxed it. r²SCAN at 500 eV (PAW, Γ point, dipole correction) then relaxed it for up to 12 steps, towards 0.12 eV/Å. Atoms tagged 0 stayed where the potentials put them, and those tagged 2 moved as one body. The undoped stacks' and crystalline oxides' values were calculated beforehand in the DFT code, with the same PAW files. A threshold shift is the vacuum step of a blank, which is the same stack with a layer of HfO₂, less this stack's.", "check_against_measurements": "This method missed its check: for six elements, differences between mean shifts were 0.32 V off, where 0.25 was allowed and predicting no change gives 0.44. That supports a large change's direction, and not its size. The other quantities are unchecked. No measured shift was compared for Be. No measured shift was compared for In.", "limits": "There is no silicon channel, gate metal or fixed charge, and the layer was put at the interface by hand. The potentials have no explicit long-range electrostatics. PET-MAD's energies favour large dipoles more than r²SCAN's do, so it probably exaggerates differences between layers. The slab's free faces can set its gap. The melt's height is fixed by an assumed volume for each oxide, which the added thickness mostly repeats.", "note": "This is one small glass. Its step scatters from glass to glass by 0.6 to 1.2 V, depending on the layer, so only the mean of many is a prediction. A state's shares are as the DFT code divides it among the atoms, and another division would give other shares.", "zero_of_the_shifts": "The blank only adds HfO₂ to HfO₂, which should shift nothing, yet its vacuum step lies 0.26 ± 0.05 V from that of the stack with no layer, for an unknown cause. So the zero of these shifts is unsure by about that much, and those from the blank were mostly more negative than the measured ones.", "threshold_shift_of_all_cells_V": {"mean": 0.143, "standard_error": 0.076, "cells": 128, "mean_from_the_stack_with_no_layer": 0.407}, "r2SCAN": {"vacuum_step_hafnia_less_silica_eV": -0.583, "slab_gap_eV": 3.721, "highest_filled_state_shares": {"O": 0.95, "Si": 0.0, "Hf": 0.05, "In": 0.0, "Be": 0.0}, "lowest_empty_state_shares": {"O": 0.55, "Si": 0.06, "Hf": 0.1, "In": 0.26, "Be": 0.03}, "threshold_shift_V": -0.301, "largest_force_left_eV_per_angstrom": 0.089, "dopants": {"Be": {"effective_coordination_number": 3.43, "oxygen_bond_angstrom": 1.589, "share_of_its_oxygens_on_Si": 0.32, "share_of_its_oxygens_on_Hf": 0.79}, "In": {"effective_coordination_number": 4.5, "oxygen_bond_angstrom": 2.121, "share_of_its_oxygens_on_Si": 0.4, "share_of_its_oxygens_on_Hf": 0.7}}, "Si_O_Si_bridges": 44, "oxygens_on_one_Si": 8, "O_O_bonds": 0}, "structure_from_the_learned_potentials": {"cell_angstrom": [10.5, 10.5, 28.0], "elements": "O Si O O O O Si O O O Si O O Si O O Si Si Si O O Si O O O Si Si O Si O O O Si O O Si Si O O Si O Si O Si O O O O Si Si O O Si O O Si O O Si O O O O O O O Si O O O Si O O O Hf O O O O O Hf O O Hf O O Hf O O O Hf O O O Hf O O O Hf O Hf O O O O O O O O O O O Hf O O Hf Hf Hf O O Hf O O Hf Hf Hf Hf Hf Hf Hf O O O Hf Hf Hf O O O O O O Hf O O In O Be Be Be O O O O In Be O Be Be O O", "tags": "01001000101100110111010010110011010010011000100000010010000101110110111111221222111211221221211221211122211212222211212222212122211111112111121211111111111111111", "positions_angstrom": [[7.891, 5.193, 6.463], [9.248, 1.571, 10.73], [6.822, 0.282, 8.192], [1.609, 0.13, 8.143], [1.981, 1.318, 10.358], [0.536, 1.276, 6.022], [8.693, 3.921, 7.127], [8.406, 7.182, 8.164], [6.372, 7.03, 11.676], [0.491, 7.145, 8.056], [9.178, 4.704, 10.219], [7.837, 1.855, 9.982], [2.058, 3.404, 5.513], [9.74, 7.282, 9.103], [9.547, 6.262, 10.3], [7.347, 9.185, 9.953], [4.563, 2.6, 8.401], [2.25, 7.537, 11.662], [1.652, 4.67, 11.062], [7.772, 4.632, 11.085], [5.439, 8.671, 7.896], [8.618, 9.201, 10.941], [3.94, 5.146, 5.374], [1.858, 6.798, 5.783], [2.442, 3.442, 11.803], [4.308, 0.776, 6.073], [5.2, 3.764, 13.916], [1.369, 8.668, 12.352], [6.03, 9.64, 9.046], [7.02, 7.79, 5.99], [4.997, 9.226, 10.304], [3.827, 7.753, 12.141], [7.302, 1.797, 8.459], [9.81, 8.629, 9.99], [4.41, 7.724, 5.628], [0.564, 7.515, 6.46], [6.834, 5.43, 12.134], [9.622, 7.086, 5.832], [4.414, 2.258, 5.324], [3.142, 2.095, 11.16], [9.207, 0.111, 11.402], [1.221, 1.483, 8.945], [6.127, 2.892, 8.499], [3.434, 6.524, 6.11], [3.685, 3.638, 14.481], [3.928, 3.719, 7.447], [5.436, 10.142, 5.715], [4.317, 1.161, 7.664], [8.194, 6.815, 6.584], [3.628, 3.622, 5.858], [8.135, 2.38, 7.175], [1.712, 6.013, 11.995], [0.884, 2.815, 6.442], [3.536, 6.479, 7.72], [10.18, 1.556, 9.392], [1.424, 10.497, 6.521], [8.848, 4.271, 8.688], [2.868, 0.084, 5.785], [5.616, 8.594, 6.279], [9.506, 2.458, 12.015], [0.703, 9.109, 6.202], [7.693, 5.962, 13.409], [3.753, 1.135, 12.307], [4.678, 6.531, 9.95], [10.112, 3.799, 6.354], [4.131, 2.556, 9.956], [3.203, 6.398, 9.273], [1.507, 2.741, 7.958], [2.458, 5.019, 9.682], [8.198, 8.687, 12.459], [4.992, 7.715, 11.006], [2.34, 7.587, 10.014], [3.294, 6.173, 19.085], [7.454, 7.603, 16.83], [10.161, 0.684, 21.146], [8.414, 10.068, 20.86], [1.417, 9.142, 15.494], [6.662, 9.746, 22.671], [8.412, 7.344, 20.668], [8.409, 2.095, 20.66], [2.026, 2.508, 14.898], [8.152, 2.398, 17.254], [3.233, 3.175, 18.058], [4.911, 8.599, 22.249], [10.198, 6.157, 19.055], [5.327, 1.858, 16.284], [1.41, 8.6, 22.252], [1.41, 4.822, 20.862], [7.616, 10.362, 16.377], [4.91, 10.069, 20.857], [8.41, 3.346, 22.246], [0.02, 7.089, 16.768], [8.412, 4.82, 20.86], [8.547, 1.171, 14.157], [2.469, 10.22, 16.937], [3.162, 2.053, 22.616], [3.166, 7.305, 22.624], [8.909, 9.074, 18.161], [6.661, 5.933, 21.151], [2.98, 0.833, 18.916], [8.503, 7.108, 18.467], [0.606, 3.86, 15.199], [4.909, 4.821, 20.861], [6.658, 7.305, 22.619], [6.66, 2.054, 22.614], [10.231, 0.961, 18.965], [9.227, 8.834, 15.284], [4.907, 7.346, 20.664], [10.481, 3.682, 18.197], [4.909, 2.095, 20.66], [10.157, 2.052, 22.619], [1.41, 10.07, 20.859], [3.16, 0.684, 21.145], [1.408, 7.348, 20.67], [8.42, 5.184, 16.975], [8.373, 0.556, 18.18], [8.412, 8.598, 22.25], [4.05, 4.986, 17.714], [3.16, 9.746, 22.672], [1.407, 2.097, 20.662], [4.909, 3.346, 22.246], [10.162, 9.745, 22.675], [10.158, 7.303, 22.628], [1.515, 7.013, 18.49], [10.16, 5.936, 21.154], [1.326, 2.273, 18.589], [1.409, 3.348, 22.248], [6.663, 0.683, 21.144], [3.16, 5.936, 21.153], [7.687, 9.801, 14.335], [5.037, 6.034, 16.36], [1.503, 1.544, 16.681], [6.582, 0.816, 19.006], [7.74, 3.976, 18.492], [6.777, 6.276, 15.509], [4.814, 1.659, 18.24], [6.66, 4.494, 22.674], [7.015, 5.865, 19.043], [1.879, 8.833, 18.163], [0.162, 4.159, 10.646], [5.812, 3.651, 18.26], [10.16, 4.493, 22.676], [0.086, 4.975, 16.7], [3.159, 4.494, 22.676], [5.728, 0.044, 14.291], [1.903, 10.083, 13.652], [5.437, 4.759, 12.611], [8.328, 8.923, 16.631], [0.107, 8.327, 15.773], [7.311, 7.505, 13.012], [2.039, 5.483, 17.107], [6.645, 7.956, 14.36], [5.805, 2.343, 13.456], [3.212, 0.649, 14.948], [7.15, 2.206, 15.346], [5.002, 1.053, 13.282], [6.377, 4.21, 15.008], [4.799, 0.474, 15.617], [9.779, 1.705, 13.311], [4.422, 10.296, 17.04], [0.822, 1.403, 13.719]]}, "structure_after_r2SCAN": {"cell_angstrom": [10.5, 10.5, 28.0], "elements": "O Si O O O O Si O O O Si O O Si O O Si Si Si O O Si O O O Si Si O Si O O O Si O O Si Si O O Si O Si O Si O O O O Si Si O O Si O O Si O O Si O O O O O O O Si O O O Si O O O Hf O O O O O Hf O O Hf O O Hf O O O Hf O O O Hf O O O Hf O Hf O O O O O O O O O O O Hf O O Hf Hf Hf O O Hf O O Hf Hf Hf Hf Hf Hf Hf O O O Hf Hf Hf O O O O O O Hf O O In O Be Be Be O O O O In Be O Be Be O O", "tags": "01001000101100110111010010110011010010011000100000010010000101110110111111221222111211221221211221211122211212222211212222212122211111112111121211111111111111111", "positions_angstrom": [[7.891, 5.193, 6.463], [9.26, 1.601, 10.66], [6.822, 0.282, 8.192], [1.609, 0.13, 8.143], [1.926, 1.356, 10.377], [0.536, 1.276, 6.022], [8.693, 3.921, 7.127], [8.406, 7.182, 8.164], [6.465, 7.092, 11.592], [0.491, 7.145, 8.056], [9.227, 4.716, 10.208], [7.822, 1.862, 9.978], [2.058, 3.404, 5.513], [9.74, 7.282, 9.103], [9.545, 6.29, 10.316], [7.375, 9.214, 9.929], [4.563, 2.6, 8.401], [2.306, 7.545, 11.644], [1.721, 4.689, 11.062], [7.809, 4.628, 11.044], [5.439, 8.671, 7.896], [8.685, 9.243, 10.863], [3.94, 5.146, 5.374], [1.858, 6.798, 5.783], [2.481, 3.446, 11.834], [4.308, 0.776, 6.073], [5.269, 3.872, 13.818], [1.455, 8.721, 12.278], [6.03, 9.64, 9.046], [7.02, 7.79, 5.99], [5.016, 9.246, 10.305], [3.888, 7.728, 12.12], [7.302, 1.797, 8.459], [9.857, 8.672, 9.904], [4.41, 7.724, 5.628], [0.564, 7.515, 6.46], [6.9, 5.494, 12.058], [9.622, 7.086, 5.832], [4.414, 2.258, 5.324], [3.131, 2.096, 11.14], [9.258, 0.156, 11.347], [1.221, 1.483, 8.945], [6.127, 2.892, 8.499], [3.434, 6.524, 6.11], [3.786, 3.818, 14.472], [3.928, 3.719, 7.447], [5.436, 10.142, 5.715], [4.317, 1.161, 7.664], [8.194, 6.815, 6.584], [3.628, 3.622, 5.858], [8.135, 2.38, 7.175], [1.754, 6.028, 11.993], [0.884, 2.815, 6.442], [3.536, 6.479, 7.72], [10.157, 1.56, 9.304], [1.424, 10.497, 6.521], [8.848, 4.271, 8.688], [2.868, 0.084, 5.785], [5.616, 8.594, 6.279], [9.573, 2.553, 11.878], [0.703, 9.109, 6.202], [7.811, 6.031, 13.293], [3.746, 1.063, 12.215], [4.76, 6.555, 9.908], [10.112, 3.799, 6.354], [4.115, 2.543, 9.942], [3.273, 6.387, 9.276], [1.507, 2.741, 7.958], [2.587, 4.993, 9.715], [8.345, 8.694, 12.359], [5.047, 7.727, 10.984], [2.396, 7.566, 9.998], [3.458, 6.262, 18.805], [7.637, 7.76, 16.623], [10.341, 0.834, 20.877], [8.594, 10.218, 20.59], [1.6, 9.299, 15.288], [6.842, 9.896, 22.402], [8.592, 7.494, 20.398], [8.589, 2.245, 20.391], [2.119, 2.627, 14.711], [8.361, 2.527, 17.033], [3.392, 3.282, 17.807], [5.09, 8.749, 21.979], [10.377, 6.281, 18.788], [5.524, 1.963, 16.082], [1.59, 8.75, 21.983], [1.59, 4.972, 20.593], [7.782, 10.476, 16.179], [5.09, 10.219, 20.588], [8.59, 3.496, 21.977], [0.201, 7.234, 16.52], [8.591, 4.97, 20.591], [8.664, 1.291, 13.971], [2.666, 10.355, 16.744], [3.342, 2.203, 22.346], [3.345, 7.455, 22.355], [9.141, 9.223, 17.92], [6.841, 6.083, 20.882], [3.135, 0.963, 18.663], [8.701, 7.273, 18.232], [0.693, 3.98, 14.925], [5.088, 4.971, 20.592], [6.837, 7.455, 22.35], [6.84, 2.204, 22.345], [10.419, 1.114, 18.715], [9.409, 8.978, 15.073], [5.087, 7.496, 20.395], [10.661, 3.84, 17.915], [5.088, 2.245, 20.391], [10.337, 2.202, 22.35], [1.59, 10.22, 20.59], [3.34, 0.834, 20.876], [1.587, 7.498, 20.4], [8.573, 5.31, 16.689], [8.563, 0.687, 17.958], [8.592, 8.748, 21.981], [4.16, 5.099, 17.391], [3.339, 9.896, 22.403], [1.587, 2.247, 20.393], [5.089, 3.496, 21.977], [10.342, 9.895, 22.406], [10.338, 7.453, 22.359], [1.698, 7.132, 18.223], [10.34, 6.086, 20.885], [1.494, 2.439, 18.337], [1.589, 3.498, 21.979], [6.842, 0.833, 20.875], [3.339, 6.086, 20.884], [7.815, 9.9, 14.164], [5.191, 6.192, 16.122], [1.622, 1.664, 16.454], [6.765, 0.952, 18.758], [7.903, 4.124, 18.243], [6.953, 6.384, 15.354], [4.996, 1.79, 18.025], [6.84, 4.644, 22.404], [7.208, 6.004, 18.776], [2.1, 8.936, 17.933], [0.252, 4.223, 10.556], [5.99, 3.778, 18.001], [10.34, 4.643, 22.407], [0.23, 5.129, 16.42], [3.338, 4.644, 22.406], [5.866, 0.141, 14.118], [2.105, 10.217, 13.453], [5.478, 4.899, 12.535], [8.527, 9.06, 16.421], [0.292, 8.484, 15.544], [7.432, 7.569, 12.904], [2.2, 5.599, 16.803], [6.774, 8.063, 14.212], [5.754, 2.45, 13.259], [3.404, 0.816, 14.773], [7.322, 2.335, 15.165], [5.024, 1.117, 13.198], [6.515, 4.289, 14.838], [4.983, 0.581, 15.45], [9.916, 1.8, 13.17], [4.615, 10.403, 16.847], [0.938, 1.487, 13.527]]}, "run_times": ["melt and quench of 2 cells with the learned potential PET-MAD, 64 runs (161 atoms): 4,097 to 6,039 s each on 4 vCPUs (AMD EPYC).", "r²SCAN relaxation, 128 runs (161 atoms): 120 to 942 s each on 16 vCPUs (AMD EPYC, Intel Xeon).", "HSE06 single point, 4 runs (161 atoms): 430 to 622 s each on 16 vCPUs (AMD EPYC)."]}